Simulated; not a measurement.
{"formula": "CuGeO3", "space_group": "R-3", "property": "vacancy", "of": {"defect": "O vacancy", "site": ["O", "18f", 0.0732, 0.1826, 0.4002], "charge": 0}, "method": {"name": "r²SCAN supercell, relaxed in a fixed cell", "program": "dft", "known_error": "In 25 pure metals the vacancy's energy was 0.3 eV from the measured one on average and up to 1.1 eV off, and O's in twelve oxides 0.8 eV and up to 1.9; no alloy or metallic compound was checked, and of magnetic compounds only two oxides, whose O vacancies were 0.3 and 0.9 eV too high."}, "notes": ["It is in an antiferromagnetic supercell of 60 atoms that repeats every 10.1 Å.", "In the compound the chemical potential of O is at most its element's, and wherever it is lower, the vacancy costs less by as much.", "Only the neutral defect was calculated, though in a crystal with a gap a charged one may cost less.", "An element's sites are numbered in the order in which the structure lists them.", "The remaining notes are on the crystal's structure and ground state.", "r²SCAN can choose the wrong magnetic order, or give one to a crystal that really has none."], "caution": "The crystal's structure or ground state is in some doubt; see the notes after the results.", "structure": {"cell": {"a": 14.896, "c": 7.981}, "sites": [["Cu", "18f", 0.0098, 0.4101, 0.4479], ["Ge", "18f", 0.0412, 0.8207, 0.5356], ["O", "18f", 0.0104, 0.7073, 0.4226], ["O", "18f", 0.0469, 0.5474, 0.3734], ["O", "18f", 0.0732, 0.1826, 0.4002]], "relaxed_in": "r²SCAN", "starting_structure": "a calculated one from the Materials Cloud three-dimensional crystals database, as copied in the data set Massive Atomic Diversity"}, "values": {"formation_energy_with_its_atom_put_in_its_element_eV": 3.43, "the_same_with_no_atom_moved_eV": 4.13, "element_as": "O₂ molecules", "change_of_net_moment_muB": 0.0}, "ground_state": {"method": "r²SCAN", "program": "dft", "energy_above_hull_meV_per_atom": 53, "magnetic_order": "antiferromagnetic"}, "notes_on_the_results": {"notes": ["Of the sites that DFT relaxed, the cheapest is O3.", "Relaxing moves the nearest atoms: 2 Ge by 0.25 Å inwards on average. The only distance that shortens by 0.4 Å or more, to under 3.6 Å, is Ge–Ge, from 3.08 to 2.56 Å.", "The crystal's gap in r²SCAN is 1.76 eV, and the vacancy leaves no level deep in it, and no free electrons or holes. Its filled levels lie in the valence band or near it, so any electrons that it frees lie that low, which doesn't rule out a deep donor.", "A learned potential (PET-OMat) gave DFT its first guesses, and found no other low minimum by pushing the atoms around this vacancy. From the undistorted crystal, DFT reached the same energy. Also relaxed: O1, 0.02 eV higher (its largest move is Ge's 0.43 Å and its shortest new contact is Cu–Ge at 2.67 Å); O2, 0.21 eV higher (its largest move is Ge's 0.33 Å and its shortest new contact is Cu–Ge at 2.79 Å).", "The remaining notes are on the crystal's structure and ground state.", "Another structure of this formula, a measured one (COD 1539510) in space group Pmma, lies 17 meV per atom below the crystal.", "Without a U, the gap in r²SCAN of a compound with moments on an open d shell can be several times too narrow."]}, "run_times": {"this_property": ["The learned potential PET-OMat, relaxations of a supercell with a vacancy (59 atoms, 3 defect positions): 2.1 min on 16 vCPUs (AMD EPYC).", "r²SCAN relaxation in a fixed cell, 7 runs (2×2×2 k-mesh, spin-polarised): from 55 s (60 atoms, 5 steps) to 93 s (59 atoms, 6 steps) on 16 vCPUs (AMD EPYC), summing to 9.6 min.", "r²SCAN single point, 7 runs (spin-polarised): from 23 s (60 atoms, 3×3×3 k-mesh) to 2.1 min (59 atoms, 3×3×3 k-mesh) on 16 vCPUs (AMD EPYC), summing to 7.0 min.", "Together these used 5.0 vCPU-hours.", "Its runs, timed or not, include those on the perfect crystal, but not any shared ones behind its element's energy."]}}